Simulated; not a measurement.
{"material": "Li on ZnS(110)", "family": "semiconductors under one contact", "design": {"semiconductor": "ZnS", "face": "(110)", "contact": "Li"}, "name": "Li on ZnS(110)", "semiconductor": "ZnS", "semiconductor_face": "(110)", "contact": "Li", "contact_structure": "bcc", "contact_space_group": "Im-3m", "spin": "none, so any magnetic order is left out", "terminating_element": null, "segregated_element": null, "method": "Periodic cells of alternating semiconductor and contact, each with two interfaces and its own orientation of the contact, which takes the strain. The learned potential PET-MAD chose each cell's endings and arrangement. Our DFT code then relaxed all but the semiconductor's middle in r²SCAN (PAW, 480 eV). A barrier joins r²SCAN's Fermi level to the bulk's HSE06 band edges through the electrostatic potential in that middle, with spin–orbit coupling in the valence edge. It and the interface energy are means of the cell's two interfaces. The interface energy is against the bulk semiconductor and the strained contact, whose strain energy is the learned potential's, at the chemical potentials given, which are in the middle of any range that is left free, and against the pure element for any added atoms. That with no reservoir has each cell at the potentials that favour it least, of those that the two crystals allow. A relaxation has settled once its forces are under 0.12 eV/Å and the next step promises under 0.03 eV, or once they are under 0.35 eV/Å and two steps have gained under 0.03 eV.", "check_against_measurements": {"summary": "The calculated electron barriers were compared with 84 published values, for cleanly laid metals and a few silicides on 16 semiconductors, and their difference between two semiconductors under one contact was 0.42 eV off (root mean square), or 0.38 eV without two partly finished cases. Diamond, SiC, GaN and ZnO were then set aside, as their barriers had been 0.6 to 1.2 eV off in separate checks of changing the contact, and on the other eleven it was 0.30 eV off, against 0.58 eV for predicting none, with barriers that were 0.16 eV too low on average, and nearly 0.4 eV on ZnS, ZnTe and CdTe. The difference between two contacts on one III–V crystal was worse than predicting none, and so was that between two nitrides or other such compounds on Si or Ge. On Ge, counting a later comparison, six of the seven contacts that were calculated under 0.35 eV measure 0.49 to 0.60. The ordered alloys, InAs, GaSb, AlSb, AlP, BP, BAs, BeTe, CdSe, the polar faces of CdS, compound contacts on any of these but Si and Ge, hole barriers, interface energies and the effect of changing the face are unchecked.", "properties": {"electron barrier": {"bar": "missed, with an error in a change of 0.42 eV, against a bar of 0.40 and 1.50 for predicting no change, once two partly finished cases are counted", "least_change_taken_as_resolved": "0.45 eV"}}, "failed": {"a barrier's change between two contacts on one III–V crystal": "an error in a change of 0.22 eV, against a bar of 0.40 and 0.17 for predicting no change", "a barrier's change between two nitrides or other such compounds on Si or Ge": "an error in a change of 0.36 eV, against a bar of 0.40 and 0.26 for predicting no change"}}, "notes": ["every interface is clean and at 0 K; the search lets the outer 3 to 4 Å of each crystal mix, which for a reactive metal can take up most or all of the contact, as that may be only 11 Å thick", "the search is short and can miss the lowest arrangement, and the barriers have no image lowering or band bending", "the k-mesh is shifted to leave out the zone's centre, so states at a band's very edge aren't sampled; a negative barrier means that the Fermi level lies in the band, and its size is rough", "VASP supplied the band edges' small steps from the k-mesh to the true extrema, and the spin–orbit shift"], "caution": "Some of these results are doubtful; see the notes after them.", "electron_barrier_eV": -0.01, "hole_barrier_eV": 3.36, "hse06_band_gap_eV": 3.36, "interface_energy_J_per_m2": -3.45, "interface_energy_with_no_reservoir_J_per_m2": -2.65, "values_are": "means over the cells", "cells_without_a_result": 0, "barrier_standard_error_eV": 0.27, "barrier_standard_error_is": "from the difference between a cell's two interfaces", "chemical_potentials_against_the_elements_eV": {"Zn": -0.98, "S": -0.98, "Li": 0.0}, "cells": [{"contact_face": "(110)", "contact_strains_percent": [-5.1, -5.1], "area_angstrom2": 61.6, "formula": "Li46S41Zn32", "electron_barrier_eV": 0.02, "hole_barrier_eV": 3.34, "interface_energy_J_per_m2": -3.72, "depth_of_the_deepest_atom_whose_bonding_differs_from_the_bulks_angstrom": 3.8, "k_mesh": [4, 4, 1], "largest_force_eV_per_angstrom": 0.07, "relaxation_settled": true, "thickest_mixed_layer_angstrom": 6.5, "contact_atoms": 46, "contact_atoms_over_3.6_angstrom_from_the_semiconductors": 12, "structure_from_the_learned_potential": {"lattice_angstrom": [[3.81, 5.388, 0.0], [-7.62, 5.388, 0.0], [-3.874, 1.981, 36.858]], "species": ["Li", "Li", "Li", "Li", "Li", "Li", "S", "S", "S", "Li", "Li", "Li", "Li", "Li", "Li", "S", "S", "S", "Li", "Li", "Zn", "Zn", "Zn", "Zn", "S", "S", "S", "S", "S", "S", "Zn", "Zn", "Zn", "S", "S", "S", "Zn", "Zn", "Zn", "S", "S", "S", "Zn", "Zn", "Zn", "S", "S", "S", "Zn", "Zn", "Zn", "S", "S", "S", "Zn", "Zn", "Zn", "S", "S", "S", "Zn", "Zn", "Zn", "S", "S", "S", "Zn", "Zn", "Zn", "S", "S", "S", "Zn", "Zn", "Zn", "Zn", "Zn", "Li", "S", "S", "S", "Li", "Zn", "Li", "S", "S", "Li", "Li", "Li", "Li", "Li", "Li", "Li", "S", "S", "S", "Li", "Li", "Li", "Li", "Li", "Li", "Zn", "Li", "Li", "Li", "Li", "Li", "Li", "Li", "Li", "Li", "Li", "Li", "Li", "Li", "Li", "Li", "Li"], "cartesian_positions_angstrom": [[-0.242, 5.718, -14.016], [-3.76, 5.963, -13.934], [-0.046, 1.172, -13.894], [2.268, 3.742, -13.653], [-2.346, 3.372, -13.624], [-2.025, 9.102, -13.388], [-0.076, 3.791, -12.625], [-3.854, 4.495, -12.011], [-3.878, 10.245, -12.065], [-5.669, 5.794, -11.535], [-1.694, 5.136, -11.416], [-0.284, 1.935, -11.174], [1.641, 4.38, -10.994], [-3.599, 8.594, -10.188], [-3.812, 2.928, -10.231], [-5.725, 7.377, -9.852], [-1.87, 6.887, -9.697], [1.8, 6.813, -9.6], [-3.925, 5.728, -9.507], [0.139, 0.642, -8.935], [-0.078, 5.762, -8.906], [-1.985, 2.737, -7.584], [-5.645, 8.177, -7.618], [-1.878, 8.133, -7.552], [-3.831, 4.111, -7.742], [-3.745, 9.483, -7.691], [-0.031, 4.032, -7.528], [-1.916, 6.735, -5.734], [-5.708, 6.763, -5.783], [-1.896, 1.352, -5.736], [-3.824, 5.367, -5.728], [-7.596, 5.38, -5.696], [-0.003, 5.429, -5.618], [-3.81, 4.041, -3.81], [-3.81, 9.429, -3.81], [0.0, 4.041, -3.81], [-1.905, 8.082, -3.81], [-5.715, 8.082, -3.81], [-1.905, 2.694, -3.81], [-1.905, 6.735, -1.905], [-5.715, 6.735, -1.905], [-1.905, 1.347, -1.905], [-3.81, 5.388, -1.905], [-3.81, 10.776, -1.905], [0.0, 5.388, -1.905], [-3.81, 4.041, 0.0], [-3.81, 9.429, 0.0], [0.0, 4.041, 0.0], [-1.905, 8.082, 0.0], [-5.715, 8.082, 0.0], [-1.905, 2.694, 0.0], [-1.905, 6.735, 1.905], [-5.715, 6.735, 1.905], [-1.905, 1.347, 1.905], [-3.81, 5.388, 1.905], [-7.62, 5.388, 1.905], [0.0, 5.388, 1.905], [-3.81, 4.041, 3.81], [-3.81, 9.429, 3.81], [0.0, 4.041, 3.81], [-1.905, 8.082, 3.81], [-5.715, 8.082, 3.81], [-1.905, 2.694, 3.81], [-1.909, 6.711, 5.71], [-5.715, 6.724, 5.728], [-1.898, 1.38, 5.742], [-3.816, 5.377, 5.704], [-7.636, 5.409, 5.683], [0.026, 5.391, 5.71], [0.035, 4.149, 7.661], [-3.814, 4.003, 7.646], [-3.837, 9.437, 7.64], [-1.945, 8.035, 7.584], [-1.775, 2.733, 7.634], [1.813, 2.694, 7.6], [-3.824, 10.821, 9.534], [-3.869, 5.357, 9.558], [-0.011, 7.974, 9.617], [-5.729, 6.788, 9.604], [-1.776, 1.511, 9.642], [-2.017, 6.802, 9.645], [-3.9, 8.203, 9.724], [0.148, 4.894, 10.039], [0.152, 2.45, 11.013], [-3.756, 4.024, 11.486], [-3.924, 9.648, 11.548], [-2.009, 8.296, 11.776], [-1.761, 5.357, 11.845], [-2.563, 2.032, 11.862], [-4.693, 7.501, 12.324], [1.381, 4.5, 12.302], [-0.195, 0.393, 13.326], [-4.118, 4.872, 13.603], [0.88, 2.458, 13.503], [-2.681, 6.812, 13.654], [1.334, 6.257, 13.874], [-0.501, 7.375, 14.753], [-1.131, 2.425, 14.952], [-3.054, 8.627, 15.121], [1.078, 4.303, 15.126], [-5.631, 6.755, 15.324], [-2.575, 5.606, 15.676], [-4.789, 4.31, 16.264], [1.876, 5.64, 17.795], [-4.706, 8.316, 17.879], [-1.854, 7.961, 17.96], [-0.915, 5.283, 18.034], [0.124, 2.743, 17.942], [-6.685, 5.316, 17.74], [-3.876, 5.683, 18.228], [-2.908, 3.044, 17.647], [0.876, 4.158, 20.623], [-5.739, 6.89, 20.327], [-2.708, 6.88, 20.518], [-1.993, 4.034, 20.492], [-0.94, 1.418, 20.341], [-3.932, 9.551, 20.494], [-4.961, 4.109, 20.327], [0.091, 6.848, 20.325]]}, "structure_relaxed_in_r2scan": {"lattice_angstrom": [[3.81, 5.388, 0.0], [-7.62, 5.388, 0.0], [-3.944, 1.81, 36.872]], "species": ["Li", "Li", "Li", "Li", "Li", "Li", "S", "S", "S", "Li", "Li", "Li", "Li", "Li", "Li", "S", "S", "S", "Li", "Li", "Zn", "Zn", "Zn", "Zn", "S", "S", "S", "S", "S", "S", "Zn", "Zn", "Zn", "S", "S", "S", "Zn", "Zn", "Zn", "S", "S", "S", "Zn", "Zn", "Zn", "S", "S", "S", "Zn", "Zn", "Zn", "S", "S", "S", "Zn", "Zn", "Zn", "S", "S", "S", "Zn", "Zn", "Zn", "S", "S", "S", "Zn", "Zn", "Zn", "S", "S", "S", "Zn", "Zn", "Zn", "Zn", "Zn", "Li", "S", "S", "S", "Li", "Zn", "Li", "S", "S", "Li", "Li", "Li", "Li", "Li", "Li", "Li", "S", "S", "S", "Li", "Li", "Li", "Li", "Li", "Li", "Zn", "Li", "Li", "Li", "Li", "Li", "Li", "Li", "Li", "Li", "Li", "Li", "Li", "Li", "Li", "Li", "Li"], "cartesian_positions_angstrom": [[-0.188, 5.653, -14.015], [-3.714, 5.93, -13.968], [-0.074, 1.024, -13.896], [2.221, 3.797, -13.574], [-2.288, 3.416, -13.592], [-1.972, 9.144, -13.471], [-0.087, 3.9, -12.441], [-3.861, 4.533, -11.963], [-3.88, 10.274, -11.899], [-5.642, 5.958, -11.76], [-1.734, 5.315, -11.537], [-0.361, 1.992, -11.164], [1.642, 4.32, -10.908], [-3.583, 8.411, -10.412], [-3.792, 2.775, -10.456], [-5.714, 7.332, -9.837], [-1.877, 6.878, -9.63], [1.792, 6.797, -9.53], [-3.949, 5.611, -9.609], [0.158, 0.344, -9.332], [-0.087, 5.69, -8.958], [-2.004, 2.72, -7.587], [-5.65, 8.132, -7.662], [-1.891, 8.138, -7.564], [-3.837, 4.111, -7.699], [-3.765, 9.475, -7.66], [-0.04, 4.002, -7.515], [-1.917, 6.734, -5.712], [-5.712, 6.764, -5.754], [-1.902, 1.343, -5.705], [-3.83, 5.371, -5.747], [-7.599, 5.38, -5.729], [-0.007, 5.419, -5.647], [-3.81, 4.041, -3.81], [-3.81, 9.429, -3.81], [0.0, 4.041, -3.81], [-1.905, 8.082, -3.81], [-5.715, 8.082, -3.81], [-1.905, 2.694, -3.81], [-1.905, 6.735, -1.905], [-5.715, 6.735, -1.905], [-1.905, 1.347, -1.905], [-3.81, 5.388, -1.905], [-3.81, 10.776, -1.905], [0.0, 5.388, -1.905], [-3.81, 4.041, 0.0], [-3.81, 9.429, 0.0], [0.0, 4.041, 0.0], [-1.905, 8.082, 0.0], [-5.715, 8.082, 0.0], [-1.905, 2.694, 0.0], [-1.905, 6.735, 1.905], [-5.715, 6.735, 1.905], [-1.905, 1.347, 1.905], [-3.81, 5.388, 1.905], [-7.62, 5.388, 1.905], [0.0, 5.388, 1.905], [-3.81, 4.041, 3.81], [-3.81, 9.429, 3.81], [0.0, 4.041, 3.81], [-1.905, 8.082, 3.81], [-5.715, 8.082, 3.81], [-1.905, 2.694, 3.81], [-1.916, 6.712, 5.691], [-5.717, 6.71, 5.692], [-1.897, 1.373, 5.725], [-3.816, 5.371, 5.717], [-7.641, 5.402, 5.697], [0.022, 5.397, 5.714], [0.029, 4.126, 7.619], [-3.818, 3.994, 7.63], [-3.844, 9.417, 7.616], [-1.946, 8.023, 7.586], [-1.786, 2.716, 7.646], [1.81, 2.679, 7.571], [-3.857, 10.806, 9.528], [-3.858, 5.358, 9.568], [-0.017, 7.991, 9.675], [-5.739, 6.746, 9.498], [-1.788, 1.514, 9.634], [-1.997, 6.79, 9.586], [-3.913, 8.164, 9.778], [0.078, 4.906, 9.982], [0.272, 2.444, 11.014], [-3.744, 4.079, 11.482], [-3.934, 9.661, 11.519], [-1.987, 8.366, 11.861], [-1.717, 5.378, 11.946], [-2.42, 2.189, 11.914], [-4.628, 7.652, 12.593], [1.345, 4.546, 12.254], [-0.196, 0.372, 13.379], [-4.158, 4.983, 13.607], [0.823, 2.494, 13.442], [-2.618, 6.849, 13.629], [1.303, 6.276, 13.787], [-0.457, 7.41, 14.778], [-1.158, 2.352, 15.025], [-3.065, 8.595, 15.193], [1.024, 4.36, 15.103], [-5.855, 6.804, 15.399], [-2.484, 5.588, 15.65], [-4.79, 4.414, 16.209], [1.866, 5.635, 17.768], [-4.731, 8.336, 17.896], [-1.805, 7.977, 17.983], [-0.883, 5.232, 18.114], [0.091, 2.724, 17.866], [-6.709, 5.29, 17.782], [-3.871, 5.681, 18.261], [-2.905, 3.041, 17.624], [0.873, 4.134, 20.749], [-5.747, 6.929, 20.383], [-2.654, 6.872, 20.563], [-1.982, 3.993, 20.705], [-0.968, 1.381, 20.306], [-3.951, 9.502, 20.74], [-4.951, 4.141, 20.424], [0.102, 6.789, 20.466]]}}, {"contact_face": "(110)", "contact_strains_percent": [3.3, 3.3], "area_angstrom2": 82.1, "formula": "Li53S57Zn50", "electron_barrier_eV": -0.06, "hole_barrier_eV": 3.42, "interface_energy_J_per_m2": -3.4, "rough_electron_barriers_at_the_semiconductors_upper_and_lower_faces_from_the_field_in_its_middle_eV": [0.04, -0.16], "depth_of_the_deepest_atom_whose_bonding_differs_from_the_bulks_angstrom": 5.7, "k_mesh": [4, 4, 1], "largest_force_eV_per_angstrom": 0.066, "relaxation_settled": true, "thickest_mixed_layer_angstrom": 6.7, "contact_atoms": 53, "contact_atoms_over_3.6_angstrom_from_the_semiconductors": 0, "structure_from_the_learned_potential": {"lattice_angstrom": [[7.62, 5.388, 0.0], [-7.62, 5.388, 0.0], [-5.917, 0.314, 35.547]], "species": ["S", "Zn", "Zn", "Zn", "Li", "Li", "Li", "Li", "Li", "Zn", "Li", "S", "Li", "S", "S", "Li", "Li", "Li", "Li", "S", "Li", "S", "S", "Zn", "Li", "S", "Li", "Li", "Li", "Zn", "Zn", "Li", "Zn", "S", "Zn", "S", "S", "S", "S", "S", "S", "S", "Zn", "Zn", "Zn", "Zn", "S", "S", "S", "S", "Zn", "Zn", "Zn", "Zn", "S", "S", "S", "S", "Zn", "Zn", "Zn", "Zn", "S", "S", "S", "S", "Zn", "Zn", "Zn", "Zn", "S", "S", "S", "S", "Zn", "Zn", "Zn", "Zn", "S", "S", "S", "S", "Zn", "Zn", "Zn", "Zn", "S", "S", "S", "S", "Zn", "Zn", "Zn", "Zn", "S", "S", "S", "S", "Zn", "Zn", "Zn", "Zn", "Zn", "Zn", "Zn", "Zn", "S", "S", "S", "S", "Li", "Li", "Zn", "Li", "S", "S", "Zn", "Li", "S", "S", "Li", "Li", "S", "Li", "Li", "S", "Li", "Li", "Li", "Li", "S", "Li", "Li", "Zn", "Li", "Li", "Li", "Li", "Zn", "S", "Zn", "S", "Li", "Li", "Li", "Li", "Li", "Li", "Li", "Li", "Li", "Li", "Li", "Li", "Li", "Li", "Li", "Li", "Li", "Li"], "cartesian_positions_angstrom": [[-1.197, 6.418, -14.365], [3.229, 6.724, -13.963], [0.146, 2.297, -14.073], [2.514, 2.751, -14.306], [0.913, 5.013, -13.662], [-3.343, 6.641, -12.962], [1.783, 8.372, -11.864], [-1.79, 4.012, -13.097], [-2.519, 8.926, -10.844], [3.834, 4.51, -13.192], [6.124, 6.039, -12.222], [-3.93, 4.489, -11.849], [-6.124, 5.773, -12.231], [-0.286, 9.426, -11.691], [-0.055, 4.376, -11.538], [-0.613, 6.704, -11.901], [2.024, 3.237, -11.62], [3.812, 7.106, -11.323], [-2.108, 3.872, -10.495], [-1.964, 1.55, -9.769], [0.008, 2.827, -9.814], [1.951, 7.08, -9.773], [1.869, 1.569, -9.766], [-3.98, 5.58, -9.71], [-0.01, 8.262, -9.675], [-1.935, 6.837, -9.611], [7.565, 5.513, -9.604], [0.274, 5.518, -9.526], [3.727, 5.862, -8.986], [1.918, 8.139, -7.685], [-1.947, 2.616, -7.652], [-1.856, 5.462, -7.724], [-1.923, 8.223, -7.544], [-3.801, 4.166, -7.745], [1.958, 2.654, -7.653], [0.004, 9.501, -7.667], [-0.012, 4.03, -7.652], [3.781, 4.052, -7.63], [1.938, 6.786, -5.784], [-1.884, 6.716, -5.742], [-1.938, 1.35, -5.747], [1.879, 1.353, -5.747], [-3.864, 5.399, -5.669], [-0.022, 0.004, -5.695], [0.097, 5.387, -5.663], [3.793, 5.362, -5.701], [-3.81, 4.041, -3.81], [0.0, 9.429, -3.81], [0.0, 4.041, -3.81], [3.81, 4.041, -3.81], [-1.905, 8.082, -3.81], [1.905, 2.694, -3.81], [1.905, 8.082, -3.81], [-1.905, 2.694, -3.81], [-1.905, 6.735, -1.905], [1.905, 1.347, -1.905], [1.905, 6.735, -1.905], [-1.905, 1.347, -1.905], [0.0, 0.0, -1.905], [3.81, 5.388, -1.905], [-3.81, 5.388, -1.905], [0.0, 5.388, -1.905], [0.0, 9.429, 0.0], [3.81, 4.041, 0.0], [-3.81, 4.041, 0.0], [0.0, 4.041, 0.0], [1.905, 2.694, 0.0], [-1.905, 2.694, 0.0], [-1.905, 8.082, 0.0], [1.905, 8.082, 0.0], [1.905, 1.347, 1.905], [-1.905, 1.347, 1.905], [-1.905, 6.735, 1.905], [1.905, 6.735, 1.905], [3.81, 5.388, 1.905], [0.0, 5.388, 1.905], [-7.62, 5.388, 1.905], [-3.81, 5.388, 1.905], [3.81, 4.041, 3.81], [0.0, 4.041, 3.81], [0.0, 9.429, 3.81], [-3.81, 4.041, 3.81], [-1.905, 2.694, 3.81], [1.905, 8.082, 3.81], [1.905, 2.694, 3.81], [-1.905, 8.082, 3.81], [-1.91, 1.345, 5.738], [1.921, 6.739, 5.736], [1.903, 1.325, 5.702], [-1.914, 6.731, 5.748], [0.008, 5.406, 5.686], [-3.802, 5.367, 5.712], [3.804, 5.375, 5.701], [-0.009, -0.002, 5.68], [-0.017, 9.366, 7.573], [0.02, 4.084, 7.647], [-3.795, 4.076, 7.696], [3.788, 4.041, 7.672], [-1.89, 2.764, 7.551], [1.874, 2.649, 7.563], [1.945, 8.085, 7.616], [-1.94, 8.056, 7.648], [0.054, 10.643, 9.415], [3.859, 5.505, 9.458], [-0.01, 5.51, 9.482], [-3.793, 5.431, 9.611], [-5.748, 6.692, 9.518], [-1.821, 1.453, 9.544], [1.936, 6.804, 9.604], [-1.905, 6.822, 9.655], [2.099, 3.429, 10.291], [0.334, 1.655, 11.365], [-1.97, 3.087, 11.305], [1.979, 8.37, 11.45], [0.138, 4.145, 11.501], [-0.026, 9.591, 11.58], [-1.968, 8.1, 11.613], [5.706, 5.517, 11.516], [3.838, 4.22, 11.575], [-3.768, 4.37, 11.685], [1.987, 5.657, 11.729], [-3.859, 5.639, 13.813], [-1.617, 1.636, 13.197], [-0.26, 5.789, 13.224], [-7.493, 5.529, 13.742], [1.938, 7.02, 13.612], [0.196, 3.074, 13.843], [0.034, 8.32, 13.671], [-3.585, 2.913, 13.589], [4.02, 5.634, 13.621], [-2.055, 7.25, 13.873], [3.366, 2.968, 14.745], [2.024, 9.055, 15.378], [-6.246, 6.727, 15.718], [-1.48, 5.568, 15.878], [1.761, 5.559, 15.51], [-1.655, 8.842, 15.79], [-1.588, 1.537, 15.605], [0.51, 3.469, 16.444], [4.17, 5.068, 15.925], [0.426, 10.25, 16.989], [-3.26, 3.852, 15.744], [0.839, 1.675, 18.398], [-4.287, 5.646, 17.062], [-1.912, 3.478, 17.63], [5.538, 5.25, 17.932], [0.362, 7.786, 17.801], [3.491, 7.191, 16.949], [2.923, 3.832, 17.567], [-2.356, 7.837, 18.932], [0.4, 5.005, 18.566], [-7.447, 4.671, 19.782], [-4.958, 3.685, 19.108], [-1.425, 2.056, 19.942], [-2.739, 9.677, 21.239], [-0.297, 6.99, 20.668], [3.023, 6.257, 19.927], [-4.964, 7.731, 20.409], [-2.468, 5.138, 19.821], [0.381, 3.857, 21.66]]}, "structure_relaxed_in_r2scan": {"lattice_angstrom": [[7.62, 5.388, 0.0], [-7.62, 5.388, 0.0], [-5.815, 0.2, 35.488]], "species": ["S", "Zn", "Zn", "Zn", "Li", "Li", "Li", "Li", "Li", "Zn", "Li", "S", "Li", "S", "S", "Li", "Li", "Li", "Li", "S", "Li", "S", "S", "Zn", "Li", "S", "Li", "Li", "Li", "Zn", "Zn", "Li", "Zn", "S", "Zn", "S", "S", "S", "S", "S", "S", "S", "Zn", "Zn", "Zn", "Zn", "S", "S", "S", "S", "Zn", "Zn", "Zn", "Zn", "S", "S", "S", "S", "Zn", "Zn", "Zn", "Zn", "S", "S", "S", "S", "Zn", "Zn", "Zn", "Zn", "S", "S", "S", "S", "Zn", "Zn", "Zn", "Zn", "S", "S", "S", "S", "Zn", "Zn", "Zn", "Zn", "S", "S", "S", "S", "Zn", "Zn", "Zn", "Zn", "S", "S", "S", "S", "Zn", "Zn", "Zn", "Zn", "Zn", "Zn", "Zn", "Zn", "S", "S", "S", "S", "Li", "Li", "Zn", "Li", "S", "S", "Zn", "Li", "S", "S", "Li", "Li", "S", "Li", "Li", "S", "Li", "Li", "Li", "Li", "S", "Li", "Li", "Zn", "Li", "Li", "Li", "Li", "Zn", "S", "Zn", "S", "Li", "Li", "Li", "Li", "Li", "Li", "Li", "Li", "Li", "Li", "Li", "Li", "Li", "Li", "Li", "Li", "Li", "Li"], "cartesian_positions_angstrom": [[-1.128, 6.558, -14.447], [3.344, 6.706, -13.81], [0.054, 2.508, -13.711], [2.412, 2.818, -14.441], [1.056, 5.076, -13.704], [-3.352, 6.846, -13.147], [2.072, 8.439, -11.765], [-1.726, 4.556, -13.308], [-2.405, 8.921, -10.989], [3.875, 4.364, -13.161], [6.102, 5.884, -12.456], [-3.876, 4.778, -11.996], [-6.149, 5.758, -12.415], [-0.145, 9.393, -11.738], [-0.085, 4.363, -11.646], [-0.383, 6.816, -12.112], [2.073, 3.248, -11.618], [3.548, 6.179, -11.272], [-2.247, 3.086, -11.477], [-1.996, 1.468, -9.734], [-0.087, 2.823, -9.913], [1.961, 7.022, -9.701], [1.863, 1.58, -9.704], [-3.876, 5.685, -9.876], [0.043, 8.263, -9.728], [-1.898, 6.925, -9.57], [7.582, 5.493, -9.674], [0.21, 5.496, -9.609], [3.748, 5.909, -8.762], [1.927, 8.153, -7.688], [-1.962, 2.628, -7.72], [-1.857, 5.463, -7.785], [-1.923, 8.216, -7.578], [-3.802, 4.184, -7.761], [1.936, 2.634, -7.658], [0.009, 9.49, -7.651], [-0.017, 4.025, -7.643], [3.766, 4.017, -7.53], [1.93, 6.787, -5.754], [-1.887, 6.706, -5.72], [-1.931, 1.368, -5.74], [1.879, 1.343, -5.709], [-3.866, 5.374, -5.721], [-0.026, 0.008, -5.726], [0.086, 5.375, -5.702], [3.8, 5.38, -5.688], [-3.81, 4.041, -3.81], [0.0, 9.429, -3.81], [0.0, 4.041, -3.81], [3.81, 4.041, -3.81], [-1.905, 8.082, -3.81], [1.905, 2.694, -3.81], [1.905, 8.082, -3.81], [-1.905, 2.694, -3.81], [-1.905, 6.735, -1.905], [1.905, 1.347, -1.905], [1.905, 6.735, -1.905], [-1.905, 1.347, -1.905], [0.0, 0.0, -1.905], [3.81, 5.388, -1.905], [-3.81, 5.388, -1.905], [0.0, 5.388, -1.905], [0.0, 9.429, 0.0], [3.81, 4.041, 0.0], [-3.81, 4.041, 0.0], [0.0, 4.041, 0.0], [1.905, 2.694, 0.0], [-1.905, 2.694, 0.0], [-1.905, 8.082, 0.0], [1.905, 8.082, 0.0], [1.905, 1.347, 1.905], [-1.905, 1.347, 1.905], [-1.905, 6.735, 1.905], [1.905, 6.735, 1.905], [3.81, 5.388, 1.905], [0.0, 5.388, 1.905], [-7.62, 5.388, 1.905], [-3.81, 5.388, 1.905], [3.81, 4.041, 3.81], [0.0, 4.041, 3.81], [0.0, 9.429, 3.81], [-3.81, 4.041, 3.81], [-1.905, 2.694, 3.81], [1.905, 8.082, 3.81], [1.905, 2.694, 3.81], [-1.905, 8.082, 3.81], [-1.906, 1.346, 5.708], [1.91, 6.753, 5.72], [1.902, 1.354, 5.722], [-1.904, 6.744, 5.732], [0.007, 5.402, 5.714], [-3.81, 5.396, 5.724], [3.801, 5.392, 5.711], [0.004, 0.004, 5.714], [-0.005, 9.425, 7.611], [0.007, 4.073, 7.629], [-3.799, 4.074, 7.65], [3.8, 4.037, 7.605], [-1.896, 2.748, 7.561], [1.891, 2.684, 7.65], [1.922, 8.101, 7.634], [-1.914, 8.089, 7.654], [0.015, 10.765, 9.494], [3.8, 5.424, 9.455], [-0.025, 5.472, 9.508], [-3.771, 5.424, 9.572], [-5.718, 6.716, 9.557], [-1.891, 1.432, 9.497], [1.915, 6.776, 9.538], [-1.913, 6.833, 9.614], [1.935, 2.902, 11.286], [1.872, 0.23, 11.865], [-1.918, 2.978, 11.343], [1.946, 8.244, 11.449], [0.011, 4.242, 11.497], [-0.048, 9.544, 11.548], [-2.003, 8.071, 11.629], [5.731, 5.541, 11.527], [3.834, 4.224, 11.491], [-3.784, 4.323, 11.625], [1.93, 5.598, 11.682], [-3.803, 5.644, 13.933], [-1.822, 1.625, 13.225], [-0.288, 5.77, 13.314], [-7.701, 5.55, 13.719], [1.871, 6.977, 13.549], [0.176, 2.901, 13.663], [0.036, 8.332, 13.856], [-3.722, 2.898, 13.642], [3.913, 5.624, 13.64], [-2.074, 7.298, 13.839], [3.281, 2.983, 14.789], [1.995, 9.206, 15.476], [-6.21, 6.684, 15.398], [-1.548, 5.686, 16.004], [1.691, 5.623, 15.561], [-1.805, 8.911, 15.787], [-1.687, 1.559, 15.616], [0.445, 3.374, 16.381], [4.056, 5.141, 15.963], [0.24, 10.42, 16.839], [-3.301, 3.905, 15.72], [0.984, 1.714, 18.261], [-4.308, 5.708, 17.115], [-2.011, 3.564, 17.603], [5.386, 5.229, 18.001], [0.262, 7.957, 17.678], [3.437, 7.257, 17.058], [2.901, 3.839, 17.588], [-2.371, 7.685, 18.805], [0.372, 5.061, 18.478], [-7.495, 4.827, 19.569], [-5.06, 3.76, 19.146], [-1.264, 2.159, 19.765], [-2.564, 9.53, 21.138], [-0.157, 7.26, 20.597], [2.896, 6.336, 19.971], [-4.777, 7.68, 20.37], [-2.357, 5.098, 19.805], [0.536, 3.803, 21.485]]}}, {"contact_face": "(110)", "contact_strains_percent": [3.3, 3.3], "area_angstrom2": 82.1, "formula": "Li53S56Zn50", "electron_barrier_eV": 0.03, "hole_barrier_eV": 3.33, "interface_energy_J_per_m2": -3.21, "rough_electron_barriers_at_the_semiconductors_upper_and_lower_faces_from_the_field_in_its_middle_eV": [0.83, -0.77], "depth_of_the_deepest_atom_whose_bonding_differs_from_the_bulks_angstrom": 5.7, "k_mesh": [4, 4, 1], "largest_force_eV_per_angstrom": 0.056, "relaxation_settled": true, "thickest_mixed_layer_angstrom": 7.0, "contact_atoms": 53, "contact_atoms_over_3.6_angstrom_from_the_semiconductors": 0, "structure_from_the_learned_potential": {"lattice_angstrom": [[7.62, 5.388, 0.0], [-7.62, 5.388, 0.0], [-2.446, -0.008, 35.368]], "species": ["Zn", "Zn", "Zn", "S", "Li", "Li", "Li", "Zn", "Li", "Li", "Li", "S", "Li", "Li", "Li", "S", "S", "Li", "Li", "Li", "Li", "S", "Zn", "Li", "S", "S", "Li", "S", "Zn", "Li", "Li", "Zn", "S", "Zn", "Zn", "Zn", "S", "S", "S", "S", "S", "S", "S", "Zn", "Zn", "Zn", "Zn", "S", "S", "S", "S", "Zn", "Zn", "Zn", "Zn", "S", "S", "S", "S", "Zn", "Zn", "Zn", "Zn", "S", "S", "S", "S", "Zn", "Zn", "Zn", "Zn", "S", "S", "S", "S", "Zn", "Zn", "Zn", "Zn", "S", "S", "S", "S", "Zn", "Zn", "Zn", "Zn", "S", "S", "S", "S", "Zn", "Zn", "Zn", "Zn", "S", "S", "S", "S", "Zn", "Zn", "Zn", "Zn", "Zn", "Zn", "Li", "S", "Zn", "S", "S", "S", "Li", "Li", "Zn", "Li", "S", "S", "Li", "Zn", "Li", "Li", "S", "Li", "Li", "S", "Li", "Li", "S", "S", "Li", "Li", "Zn", "Li", "Li", "Li", "Li", "Li", "S", "Zn", "Zn", "S", "Li", "Li", "Li", "Li", "Li", "Li", "Li", "Li", "Li", "Li", "Li", "Li", "Li", "Li", "Li", "Li", "Li", "Li"], "cartesian_positions_angstrom": [[5.94, 6.753, -14.532], [1.116, 8.51, -14.482], [3.495, 7.619, -14.486], [-2.659, 6.62, -14.081], [-2.244, 9.043, -13.639], [0.302, 2.246, -12.95], [-0.324, 6.449, -13.343], [-0.033, 10.432, -13.404], [-2.134, 4.193, -13.406], [-4.801, 5.132, -13.692], [2.382, 5.273, -13.044], [0.147, 4.462, -11.953], [5.206, 6.114, -12.112], [-3.386, 6.971, -11.778], [1.821, 8.448, -11.831], [4.025, 4.084, -11.727], [-3.756, 4.327, -11.538], [-1.641, 3.438, -10.933], [-1.429, 8.836, -10.94], [1.994, 3.472, -10.841], [0.141, 0.488, -10.52], [1.87, 6.896, -9.774], [0.044, 5.52, -9.754], [3.745, 8.156, -9.801], [-1.832, 6.86, -9.659], [5.724, 6.875, -9.686], [3.748, 5.394, -9.709], [-5.607, 6.901, -9.612], [-3.714, 5.547, -9.558], [5.778, 5.46, -7.86], [-5.844, 5.451, -7.83], [1.787, 7.924, -7.708], [0.037, 4.186, -7.761], [-1.941, 8.0, -7.634], [-1.812, 2.825, -7.692], [1.932, 2.84, -7.68], [-3.842, 4.082, -7.679], [3.866, 4.11, -7.66], [-0.026, 9.43, -7.663], [1.91, 6.743, -5.742], [-1.892, 6.72, -5.726], [-1.898, 1.396, -5.808], [1.898, 1.377, -5.793], [-3.785, 5.407, -5.654], [-0.01, -0.024, -5.66], [0.016, 5.381, -5.714], [3.786, 5.374, -5.688], [-3.81, 4.041, -3.81], [0.0, 9.429, -3.81], [0.0, 4.041, -3.81], [3.81, 4.041, -3.81], [-1.905, 8.082, -3.81], [1.905, 2.694, -3.81], [1.905, 8.082, -3.81], [-1.905, 2.694, -3.81], [-1.905, 6.735, -1.905], [1.905, 1.347, -1.905], [1.905, 6.735, -1.905], [-1.905, 1.347, -1.905], [0.0, 0.0, -1.905], [3.81, 5.388, -1.905], [-3.81, 5.388, -1.905], [0.0, 5.388, -1.905], [0.0, 9.429, 0.0], [3.81, 4.041, 0.0], [-3.81, 4.041, 0.0], [0.0, 4.041, 0.0], [1.905, 2.694, 0.0], [-1.905, 2.694, 0.0], [-1.905, 8.082, 0.0], [1.905, 8.082, 0.0], [1.905, 1.347, 1.905], [-1.905, 1.347, 1.905], [-1.905, 6.735, 1.905], [1.905, 6.735, 1.905], [3.81, 5.388, 1.905], [0.0, 5.388, 1.905], [-7.62, 5.388, 1.905], [-3.81, 5.388, 1.905], [3.81, 4.041, 3.81], [0.0, 4.041, 3.81], [0.0, 9.429, 3.81], [-3.81, 4.041, 3.81], [-1.905, 2.694, 3.81], [1.905, 8.082, 3.81], [1.905, 2.694, 3.81], [-1.905, 8.082, 3.81], [-1.9, 1.324, 5.693], [1.906, 6.745, 5.746], [1.895, 1.335, 5.7], [-1.893, 6.764, 5.774], [0.011, 5.368, 5.751], [-3.79, 5.435, 5.66], [3.793, 5.39, 5.716], [-0.002, -0.02, 5.704], [-0.0, 9.356, 7.59], [3.744, 4.058, 7.665], [-3.778, 4.07, 7.525], [0.029, 4.081, 7.705], [-1.848, 2.733, 7.521], [1.851, 2.624, 7.601], [1.965, 8.061, 7.67], [-1.973, 8.1, 7.703], [3.86, 5.465, 9.482], [-0.025, 10.718, 9.392], [-0.104, 5.732, 9.43], [-1.859, 1.402, 9.464], [-3.334, 5.064, 9.548], [-5.798, 6.744, 9.605], [-2.066, 7.026, 9.832], [2.045, 6.941, 9.749], [1.625, 3.8, 10.175], [2.294, 9.241, 10.836], [-2.348, 3.289, 10.903], [-0.029, 1.699, 11.414], [-0.018, 9.68, 11.504], [-0.104, 4.561, 11.64], [-4.183, 7.286, 11.13], [-1.85, 8.255, 12.229], [0.558, 7.067, 11.713], [3.554, 6.624, 11.899], [3.684, 4.249, 11.669], [-2.23, 5.643, 11.876], [6.011, 5.16, 13.122], [-1.95, 1.99, 12.981], [1.75, 4.875, 13.13], [1.143, 9.433, 13.527], [2.086, 7.255, 13.712], [-4.436, 5.804, 13.182], [-0.696, 3.86, 13.799], [-3.678, 3.58, 13.57], [-1.579, 8.507, 14.794], [3.515, 2.871, 13.844], [4.118, 6.72, 14.721], [-6.092, 6.442, 14.668], [-2.715, 6.039, 14.86], [-0.961, 1.854, 15.259], [1.276, 3.37, 15.133], [-2.245, 10.376, 16.378], [0.104, 9.937, 16.076], [-2.514, 3.777, 15.844], [2.701, 9.485, 16.138], [-5.251, 7.557, 17.033], [4.726, 7.34, 17.377], [-2.889, 5.219, 17.662], [-2.064, 7.934, 17.27], [-0.203, 11.691, 17.937], [-0.25, 4.096, 16.999], [0.681, 7.253, 15.674], [2.75, 4.842, 16.368], [-5.218, 5.225, 19.345], [-3.637, 7.607, 19.621], [-2.205, 3.304, 19.81], [-0.741, 6.227, 19.459], [-0.034, 9.014, 18.645], [-6.9, 7.812, 20.174], [1.909, 5.147, 19.317], [2.383, 7.776, 18.681], [-2.636, 10.483, 19.25]]}, "structure_relaxed_in_r2scan": {"lattice_angstrom": [[7.62, 5.388, 0.0], [-7.62, 5.388, 0.0], [-2.403, -0.065, 35.412]], "species": ["Zn", "Zn", "Zn", "S", "Li", "Li", "Li", "Zn", "Li", "Li", "Li", "S", "Li", "Li", "Li", "S", "S", "Li", "Li", "Li", "Li", "S", "Zn", "Li", "S", "S", "Li", "S", "Zn", "Li", "Li", "Zn", "S", "Zn", "Zn", "Zn", "S", "S", "S", "S", "S", "S", "S", "Zn", "Zn", "Zn", "Zn", "S", "S", "S", "S", "Zn", "Zn", "Zn", "Zn", "S", "S", "S", "S", "Zn", "Zn", "Zn", "Zn", "S", "S", "S", "S", "Zn", "Zn", "Zn", "Zn", "S", "S", "S", "S", "Zn", "Zn", "Zn", "Zn", "S", "S", "S", "S", "Zn", "Zn", "Zn", "Zn", "S", "S", "S", "S", "Zn", "Zn", "Zn", "Zn", "S", "S", "S", "S", "Zn", "Zn", "Zn", "Zn", "Zn", "Zn", "Li", "S", "Zn", "S", "S", "S", "Li", "Li", "Zn", "Li", "S", "S", "Li", "Zn", "Li", "Li", "S", "Li", "Li", "S", "Li", "Li", "S", "S", "Li", "Li", "Zn", "Li", "Li", "Li", "Li", "Li", "S", "Zn", "Zn", "S", "Li", "Li", "Li", "Li", "Li", "Li", "Li", "Li", "Li", "Li", "Li", "Li", "Li", "Li", "Li", "Li", "Li", "Li"], "cartesian_positions_angstrom": [[5.859, 6.728, -14.507], [1.098, 8.556, -14.555], [3.432, 7.593, -14.44], [-2.688, 6.62, -14.148], [-2.271, 9.084, -13.719], [0.324, 2.311, -13.156], [-0.323, 6.418, -13.465], [-0.026, 10.486, -13.369], [-2.231, 4.195, -13.553], [-4.862, 5.178, -13.77], [2.413, 5.204, -13.123], [0.162, 4.507, -11.93], [5.152, 6.063, -12.185], [-3.432, 6.965, -11.927], [1.831, 8.496, -11.943], [4.023, 4.044, -11.724], [-3.743, 4.38, -11.536], [-1.65, 3.286, -11.19], [-1.399, 8.862, -11.064], [1.969, 3.365, -10.974], [0.163, 0.617, -10.72], [1.872, 6.926, -9.731], [0.039, 5.548, -9.83], [3.754, 8.174, -9.874], [-1.812, 6.914, -9.637], [5.722, 6.89, -9.677], [3.726, 5.37, -9.741], [-5.617, 6.906, -9.561], [-3.696, 5.599, -9.603], [5.824, 5.434, -7.923], [-5.88, 5.426, -7.871], [1.83, 7.919, -7.694], [0.042, 4.202, -7.76], [-1.935, 7.983, -7.62], [-1.802, 2.824, -7.75], [1.928, 2.852, -7.689], [-3.842, 4.095, -7.671], [3.882, 4.099, -7.623], [-0.015, 9.385, -7.54], [1.919, 6.734, -5.71], [-1.898, 6.708, -5.695], [-1.892, 1.407, -5.798], [1.903, 1.379, -5.772], [-3.791, 5.395, -5.68], [-0.01, -0.006, -5.649], [0.018, 5.374, -5.74], [3.803, 5.382, -5.701], [-3.81, 4.041, -3.81], [0.0, 9.429, -3.81], [0.0, 4.041, -3.81], [3.81, 4.041, -3.81], [-1.905, 8.082, -3.81], [1.905, 2.694, -3.81], [1.905, 8.082, -3.81], [-1.905, 2.694, -3.81], [-1.905, 6.735, -1.905], [1.905, 1.347, -1.905], [1.905, 6.735, -1.905], [-1.905, 1.347, -1.905], [0.0, 0.0, -1.905], [3.81, 5.388, -1.905], [-3.81, 5.388, -1.905], [0.0, 5.388, -1.905], [0.0, 9.429, 0.0], [3.81, 4.041, 0.0], [-3.81, 4.041, 0.0], [0.0, 4.041, 0.0], [1.905, 2.694, 0.0], [-1.905, 2.694, 0.0], [-1.905, 8.082, 0.0], [1.905, 8.082, 0.0], [1.905, 1.347, 1.905], [-1.905, 1.347, 1.905], [-1.905, 6.735, 1.905], [1.905, 6.735, 1.905], [3.81, 5.388, 1.905], [0.0, 5.388, 1.905], [-7.62, 5.388, 1.905], [-3.81, 5.388, 1.905], [3.81, 4.041, 3.81], [0.0, 4.041, 3.81], [0.0, 9.429, 3.81], [-3.81, 4.041, 3.81], [-1.905, 2.694, 3.81], [1.905, 8.082, 3.81], [1.905, 2.694, 3.81], [-1.905, 8.082, 3.81], [-1.898, 1.317, 5.671], [1.903, 6.753, 5.73], [1.898, 1.335, 5.684], [-1.891, 6.766, 5.744], [0.012, 5.374, 5.762], [-3.786, 5.438, 5.677], [3.787, 5.4, 5.726], [0.002, -0.022, 5.723], [-0.005, 9.359, 7.578], [3.747, 4.074, 7.638], [-3.777, 4.05, 7.497], [0.032, 4.067, 7.666], [-1.849, 2.723, 7.522], [1.868, 2.623, 7.605], [1.963, 8.061, 7.695], [-1.985, 8.096, 7.706], [3.849, 5.464, 9.507], [-0.024, 10.724, 9.403], [-0.097, 5.723, 9.419], [-1.858, 1.412, 9.442], [-3.315, 5.059, 9.522], [-5.763, 6.724, 9.551], [-2.06, 7.007, 9.747], [2.038, 6.961, 9.723], [1.631, 3.75, 10.24], [2.329, 9.317, 11.025], [-2.287, 3.332, 10.921], [-0.07, 1.64, 11.465], [-0.028, 9.754, 11.523], [-0.136, 4.528, 11.591], [-4.143, 7.301, 11.114], [-1.859, 8.386, 12.36], [0.518, 7.12, 11.701], [3.572, 6.615, 11.926], [3.645, 4.248, 11.595], [-2.183, 5.757, 11.892], [6.188, 5.261, 13.393], [-2.007, 2.017, 12.948], [1.729, 4.895, 13.138], [1.099, 9.407, 13.6], [2.056, 7.276, 13.624], [-4.362, 5.823, 13.084], [-0.737, 3.867, 13.8], [-3.711, 3.607, 13.667], [-1.627, 8.527, 14.951], [3.515, 2.878, 13.93], [4.055, 6.687, 14.725], [-5.996, 6.448, 14.589], [-2.73, 6.058, 14.902], [-0.897, 1.918, 15.384], [1.28, 3.35, 15.066], [-2.22, 10.481, 16.462], [0.178, 10.112, 16.08], [-2.492, 3.827, 15.782], [2.741, 9.595, 16.387], [-5.582, 7.411, 17.084], [4.674, 7.464, 17.318], [-2.72, 5.247, 17.636], [-2.194, 7.983, 17.332], [-0.499, 11.6, 18.228], [-0.223, 4.155, 16.907], [0.731, 7.307, 15.725], [2.847, 4.598, 16.436], [-5.208, 5.161, 19.312], [-3.66, 7.558, 19.592], [-2.209, 3.239, 19.734], [-0.733, 6.175, 19.535], [0.018, 8.867, 18.537], [-6.866, 7.783, 20.226], [1.846, 5.068, 19.238], [2.421, 7.685, 18.758], [-2.772, 10.37, 19.278]]}}], "notes_on_the_results": {"notes": ["in cells 1, 2 and 3 the two interfaces together are rich in the semiconductor's anions, as the search could choose among a face's endings and add atoms; a real contact with fewer to draw on could have another barrier", "in cells 2 and 3 none of the contact's atoms is clear of the semiconductor's, so the Fermi level is the reacted layer's, which needn't be a metal", "at electron barriers under 0.21 eV the Fermi level is inside r²SCAN's own conduction band, whose electrons may hold the barrier up", "in all of its cells the two crystals have mixed, so the interface isn't abrupt: the barrier there is that of the mixed layer found, and not of the contact's own crystal and face, and the interface energy includes the heat of that reaction, as far as this thin cell and short search let it go", "the search could add or remove atoms at the chemical potentials given, as if from a reservoir, and the interface energy includes what that gained; had the two crystals been their only source, with pure elements left over, the same cells would give −2.65 J/m², or less if those elements reacted in turn", "in cells 2 and 3 the thin contact has sheared, changed its structure or lost its order, as most atoms in its middle have left its crystal's sites, and the interface energy includes what that gained", "the calculated gap is 0.2 to 0.4 eV narrower than the measured one"]}, "run_times": ["structure search with the learned potential PET-MAD, 3 runs (119 to 160 atoms): 587 to 979 s each on 16 vCPUs (AMD EPYC).", "r²SCAN relaxation in our DFT code, 3 runs (119 to 160 atoms): 178 to 252 s each on 16 vCPUs (Intel Xeon).", "r²SCAN single point in our DFT code (119 atoms): 541 s on 16 vCPUs (Intel Xeon).", "r²SCAN single point in our DFT code, 2 runs (159 to 160 atoms): 157 to 344 s each on 16 vCPUs (AMD EPYC, Intel Xeon)."]}